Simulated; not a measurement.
{"property": "XPS core-level shifts at a defect", "host": "rock-salt MgO", "formula": "MgO", "space_group": "Fm-3m", "defect": "an interstitial H next to an interstitial H", "symbol": "H_i–H_i(0)", "charge": 0, "series": ["Core-level shifts of the host's atoms around an interstitial guest next to an interstitial H in rock-salt MgO"], "method": "Every value is calculated by DFT, and not measured, in the plane-wave PAW program VASP 6.6.1. The cell has 160 sites, on a lattice from r²SCAN in our DFT code, with one mean-value k-point, a cutoff of 410 eV and the PAW files H, Mg_GW and O. The start is the lowest state of this charge in an earlier search of many sites, shapes and spins, in r²SCAN and HSE06. Its relaxation is in the meta-GGA r²SCAN, as a closed shell. That state's bonds, charges and core levels are used to choose at most three atoms, within 5.5 Å of the defect. On that structure, r²SCAN, the screened hybrid HSE06 and the GGA PBEsol give each one's binding energy as the difference of two total energies (ΔSCF), without and with a whole core hole. Its electron leaves the cell, the valence electrons relax, and the atoms and the other core electrons are held. The hole has no spin, and there is no spin–orbit coupling. Such an energy holds a constant of the PAW file, so only its shift is given, from a reference in the same supercell. Our own code aligns each cell with the perfect one by its far atoms' core levels, and takes out the potential of a charged defect's images, as Kumagai and Oba's point charges (Phys. Rev. B 89, 195205) in the crystal's calculated static permittivity. Bader charges are from critic2, with the smooth valence density summed in the whole density's basins, so they can differ from all-electron ones. The warm-ups start from neutral atoms' density, which in a charged cell draws a harmless warning from VASP's mixer (BRMIX).", "definitions": "A positive shift is to a higher binding energy. It's that between two peaks of one sample, with one Fermi level, in the limit of few defects. A defect that moves the Fermi level also moves all the peaks together, which isn't counted. A charged defect's own potential is counted, with no screening by free carriers or by a nearby defect of the other sign. The initial-state part is from the Kohn–Sham core level in the ground state, and the screening part is the rest, which is negative where the electrons screen the hole better than at the reference. The final state is the one that an SCF with a closed shell reached, and there are no satellites, widths or intensities. Few atoms lie beside a dilute defect, so a shift doesn't show that its peak could be seen. A small v is a vacancy.", "lab_check": "This method missed its lab check, whose mark was a mean miss of 25%. On 36 shifts of a host's atom with one or two known bonds changed, r²SCAN's mean miss was 0.63 eV, or 56% of the measured shifts' mean size (59% in HSE06 and 52% in PBEsol). Of the 34 that were measured at 0.3 eV or more, it gave 33 the right sign and 1 almost no shift, but it gave the smaller shift of Si–H in silicon the wrong sign. All are lines of O, C, Si, Ge or As, so no metal's line was checked, and none was measured at a lone defect in a bulk crystal. They are of the same bond at a surface, at an interface or in a film, where its strain, screening and charge differ. Our shift was too large in 13 of the 14 where our defect was charged (mostly O–H), and too small in 15 of the 22 where it was neutral. On 6 shifts between two forms of a guest, mostly in heavily doped or implanted samples, r²SCAN's mean miss was 2.55 eV (89%), with every sign right. Most of that miss is from two shifts in SiO₂ between forms of opposite charge, which it made about 2.5 times too large.", "known_error": "In our tests in r²SCAN, a cell about twice as large moved 35 shifts at 16 charged defects by a mean 0.02 eV (1.5% of their mean size) and at most 0.08, and 12 shifts at 6 neutral ones by a mean 0.04 eV (6%) and at most 0.15, at a deep defect in silicon. A cutoff of 600 eV with harder PAW files for the light elements moved 20 shifts by a mean 0.01 eV (0.7%). Like atoms' core levels in the perfect cells differ by up to 0.04 eV, and mostly by under 0.01, so a shift of under 0.1 eV means little. Searching 61 defects again, with three times the random moves, found a lower state at 7 of their 183 stable charges (4%).", "notes": ["H has no core level.", "In our test on one pair of gas molecules, the frozen core of this PAW file for Mg made the Mg 2p shift 13% larger than all-electron ΔSCF's in PySCF."], "lines": [{"line": "O 1s", "atom": "O3", "which": "an O that is bonded to H, and is on or near a site of its own, 1.1 Å from the nearest part of the defect", "neighbours_in_r²SCAN": "1 H at 1.11 Å and 3 Mg at 1.92 to 1.93 Å", "Bader_charge_in_r²SCAN_e": -1.51, "against": "the line of O in the perfect crystal", "shift_eV": {"r²SCAN": -0.21, "HSE06": -0.21, "PBEsol": -0.2}, "agreement_between_methods": "The three methods agree on the sign. They span 0.01 eV, or 5% of their mean size.", "parts_in_r²SCAN_eV": {"initial_state": -0.24, "screening": 0.03}, "alignment_and_images_included_in_r²SCAN_eV": 0.03, "reference_sites_in_r²SCAN": [{"neighbours": "6 Mg at 2.10 Å", "Bader_charge_e": -1.67}]}, {"line": "Mg 2p", "atom": "Mg6", "which": "the Mg whose bonds the defect changes most, or one of several such, which is on or near a site of its own, 1.8 Å from the nearest part of the defect", "neighbours_in_r²SCAN": "2 H at 1.84 to 1.98 Å and 5 O at 2.00 to 2.19 Å", "Bader_charge_in_r²SCAN_e": 1.66, "against": "the line of Mg in the perfect crystal", "shift_eV": {"r²SCAN": 0.36, "HSE06": 0.37, "PBEsol": 0.32}, "agreement_between_methods": "The three methods agree on the sign. They span 0.05 eV, or 14% of their mean size.", "parts_in_r²SCAN_eV": {"initial_state": 0.43, "screening": -0.07}, "alignment_and_images_included_in_r²SCAN_eV": 0.03, "reference_sites_in_r²SCAN": [{"neighbours": "6 O at 2.10 Å", "Bader_charge_e": 1.67}]}, {"line": "Mg 2p", "atom": "Mg11", "which": "of the Mg at and around the defect, the one with the largest negative initial-state shift, which is on or near a site of its own, 2.6 Å from the nearest part of the defect", "neighbours_in_r²SCAN": "6 O at 1.92 to 2.14 Å", "Bader_charge_in_r²SCAN_e": 1.66, "against": "the line of Mg in the perfect crystal", "shift_eV": {"r²SCAN": -0.24, "HSE06": -0.24, "PBEsol": -0.22}, "agreement_between_methods": "The three methods agree on the sign. They span 0.02 eV, or 9% of their mean size.", "parts_in_r²SCAN_eV": {"initial_state": -0.22, "screening": -0.02}, "alignment_and_images_included_in_r²SCAN_eV": 0.03, "reference_sites_in_r²SCAN": [{"neighbours": "6 O at 2.10 Å", "Bader_charge_e": 1.67}]}], "structure_in_r²SCAN": {"shape": "One H lies between the sites, with 1 H at 0.93 Å, 4 Mg at 1.84 to 2.15 Å and 4 O at 2.05 to 2.09 Å. One H lies between the sites, with 1 H at 0.93 Å and 1 O at 1.11 Å. Those two atoms are 0.93 Å apart.", "largest_force_eV_per_Å": 0.03, "triplet_above_the_closed_shell_at_this_structure_and_k_point_eV": 5.42, "nearest_and_most_shifted_atoms": {"columns": "atom, x, y and z (Å from the defect's middle), Bader charge (e), and initial-state shift (eV; Mg 2p and O 1s) from its own site in the perfect crystal, or for one of the defect's own atoms from its reference", "rows": ["H1 -0.270 0.270 0.270 -0.57 –", "H2 0.270 -0.269 -0.269 +0.41 –", "O3 0.913 -0.911 -0.911 -1.51 -0.24", "Mg4 -1.653 -0.590 -0.590 +1.66 +0.42", "Mg5 0.591 1.655 -0.588 +1.66 +0.42", "Mg6 0.590 -0.590 1.656 +1.66 +0.43", "O7 -1.604 -0.628 1.604 -1.66 -0.19", "O8 0.631 1.603 1.603 -1.66 -0.20", "O9 -1.603 1.605 -0.629 -1.66 -0.20", "Mg10 -1.510 1.511 1.509 +1.67 +0.18", "Mg11 2.794 -0.623 -0.623 +1.66 -0.22", "Mg12 0.625 -2.793 -0.624 +1.66 -0.22", "Mg13 0.627 -0.624 -2.793 +1.66 -0.22", "O14 -1.506 -0.586 -2.674 -1.67 +0.10", "O15 -1.508 -2.673 -0.587 -1.67 +0.10", "O16 0.589 1.510 -2.672 -1.67 +0.10", "O17 2.763 -2.762 -0.593 -1.66 -0.22", "O18 0.594 -2.763 -2.763 -1.66 -0.22"]}, "primitive_cell_Å": ["2.1019 -2.1019 0.0000", "-2.1019 0.0000 -2.1019", "2.1019 2.1019 0.0000"], "supercell_matrix": [[1, 4, 5], [-1, -2, 3], [3, -2, -1]], "nearest_image_Å": 12.6}, "run_times": ["r²SCAN relaxation in VASP, with core levels and a triplet's single point (162 atoms): 1,961 s on 16 vCPUs (AMD EPYC).", "r²SCAN relaxation of the perfect cell in VASP, with core levels and Bader charges (160 atoms): 262 s on 16 vCPUs (AMD EPYC).", "r²SCAN single point in VASP, and its Bader charges in critic2, 2 runs (160 to 162 atoms): 192 to 300 s each on 16 vCPUs (AMD EPYC, Intel Xeon).", "r²SCAN single points without a core hole and with each, in VASP, from a semilocal warm-up, 3 runs (160 to 162 atoms): 244 to 536 s each on 16 vCPUs (AMD EPYC).", "HSE06 single point without a core hole, in VASP, from a semilocal warm-up, 2 runs (160 to 162 atoms): 462 to 490 s each on 16 vCPUs (AMD EPYC).", "HSE06 single point with a core hole, in VASP, from a semilocal warm-up, 5 runs (160 to 162 atoms): 546 to 847 s each on 16 vCPUs (AMD EPYC, Intel Xeon).", "PBEsol single points without a core hole and with each, in VASP, from a semilocal warm-up, 3 runs (160 to 162 atoms): 115 to 302 s each on 16 vCPUs (AMD EPYC).", "PBEsol single point without a core hole, in VASP, from a semilocal warm-up (160 atoms): 59 s on 16 vCPUs (AMD EPYC)."]}